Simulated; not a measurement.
{"formula": "C20H16ClNO", "space_group": "P-1", "property": "spin–orbit splittings at the band edges", "method": {"name": "r²SCAN with spin–orbit coupling", "program": "dft", "known_error": "In our tests on 11 semiconductors with no atom heavier than tellurium, r²SCAN's split-off energies were typically 5% under the measured ones (in Carrier and Wei, arXiv:cond-mat/0403409), while its gaps are usually too narrow, and its spin splittings have had only one test against measurement (Sakano et al., arXiv:1205.3005)."}, "notes": ["The bands, and so the gap, were made self-consistent with spin–orbit coupling, with no atom moved.", "The crystal has an inversion, which with time reversal keeps every level twofold, so no band's spins are split.", "Coordinates of k are in the reciprocal axes of the conventional cell."], "caution": "The crystal's structure or ground state is in some doubt; see the notes after the results.", "values": {"r²SCAN_gap_without_the_coupling_eV": 1.86, "r²SCAN_gap_with_the_coupling_eV": 1.86, "valence_top_at": "zone-boundary point k = (0.5, 0, 0)", "conduction_bottom_at": "zone-boundary point k = (0.5, 0, −0.5)", "valence_spin_splitting_meV": 0, "valence_spin_splitting_coefficient_α_eV_Å": 0, "conduction_spin_splitting_meV": 0, "conduction_spin_splitting_coefficient_α_eV_Å": 0}, "structure": {"cell": {"a": 5.62, "b": 11.3, "c": 13.01, "alpha": 114.39, "beta": 100.14, "gamma": 95.87}, "sites": [["C", "2i", 0.0097, 0.2039, 0.0669], ["C", "2i", 0.0039, 0.6829, 0.3399], ["C", "2i", 0.0267, 0.6431, 0.2265], ["C", "2i", 0.0791, 0.9386, 0.1745], ["C", "2i", 0.1174, 0.0061, 0.3024], ["C", "2i", 0.1495, 0.1439, 0.8909], ["C", "2i", 0.1928, 0.2157, 0.0103], ["C", "2i", 0.2012, 0.7634, 0.4321], ["C", "2i", 0.2181, 0.878, -0.0029], ["C", "2i", 0.2337, 0.3088, 0.3984], ["C", "2i", 0.2446, 0.6865, 0.2048], ["C", "2i", 0.2493, 0.4233, 0.3826], ["C", "2i", 0.2633, 0.9477, 0.117], ["C", "2i", 0.367, 0.0953, 0.3784], ["C", "2i", 0.3918, 0.2213, 0.3606], ["C", "2i", 0.4144, 0.6337, 0.7079], ["C", "2i", 0.4234, 0.4516, 0.3279], ["C", "2i", 0.4266, 0.8046, 0.4129], ["C", "2i", 0.4299, 0.748, 0.6914], ["C", "2i", 0.4421, 0.7666, 0.2971], ["H", "2i", 0.0453, 0.2593, 0.1605], ["H", "2i", 0.0991, 0.2877, 0.4418], ["H", "2i", 0.168, 0.3488, 0.6436], ["H", "2i", 0.1265, 0.4911, 0.4132], ["H", "2i", 0.1799, 0.7957, 0.5199], ["H", "2i", 0.2147, 0.0909, 0.5129], ["H", "2i", 0.2598, 0.6572, 0.1161], ["H", "2i", 0.2906, 0.1531, 0.8464], ["H", "2i", 0.2756, 0.6111, 0.749], ["H", "2i", 0.3001, 0.8131, 0.7182], ["H", "2i", 0.3624, 0.8864, 0.9536], ["H", "2i", 0.3682, 0.2819, 0.0596], ["H", "2i", 0.3861, 0.2007, 0.719], ["H", "2i", 0.4432, 1.0085, 0.1654], ["H", "2i", 0.4325, 0.5398, 0.3138], ["H", "2i", 0.5142, 0.0428, 0.349], ["O", "2i", 0.0487, 0.0052, 0.6508], ["N", "2i", 0.3732, 0.122, 0.497], ["Cl", "2i", 0.2214, 0.4607, 0.8886]], "relaxed_in": "r²SCAN+rVV10", "starting_structure": "a measured one from the Crystallography Open Database"}, "ground_state": {"method": "r²SCAN+rVV10", "program": "dft", "energy_above_hull_meV_per_atom": 218, "magnetic_order": "none"}, "notes_on_the_results": {"notes": ["Without the coupling, neither edge is a threefold level that lies clear of the other bands, so no split-off energy is given.", "The remaining notes are on the crystal's structure and ground state.", "In our tests on crystals of molecules, so narrow a gap in r²SCAN+rVV10 was typically 25 to 40% narrower than HSE06's, which may itself be too narrow."]}, "run_times": {"this_property": ["r²SCAN single point, 2 runs (78 atoms): 17 s (16 k-points) and 41 s (63 k-points) on 16 vCPUs (Intel Xeon).", "r²SCAN single point with band energies, 2 runs (78 atoms, 16 k-points): 57 s (bands at 29 k-points) and 62 s (bands at 80 k-points) on 16 vCPUs (Intel Xeon).", "r²SCAN+SOC single point with band energies (78 atoms, 16 k-points, with a search for the band edges over many further k-points): 61 s on 16 vCPUs (Intel Xeon).", "Together these used 63 vCPU-minutes."]}}